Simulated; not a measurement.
{"property": "hyperfine couplings of a paramagnetic defect, as ESR and ENDOR would see them", "host": "4H-SiC", "formula": "SiC", "defect": "O on a site of C next to P on a site of Si", "symbol": "O_C–P_Si", "charge": 2, "spin_S": "1/2", "lies_on": "the hexagonal site of C and the quasi-cubic site of Si", "method": "Every coupling is calculated by DFT, and not measured, in the plane-wave PAW program VASP 6.6.1 (a patched build), with the tensors as in Szász, Hornos, Marsman and Gali (Phys. Rev. B 88, 075202). Each is under its method's name: the screened hybrid HSE06; DD-PBE0, an unscreened hybrid with a share of 1/ε∞ = 0.151 of exact exchange (with ε∞ from r²SCAN in our DFT code); the meta-GGA r²SCAN; or the GGA PBEsol. With less exact exchange a trapped carrier tends to spread further. The cell has 160 sites, on r²SCAN's lattice from our DFT code, with the Γ point alone, a cutoff of 400 eV and the PAW files C, O, P_GW and Si_GW. The starting structure and the spin came from an earlier search over sites, shapes and spins, in r²SCAN and HSE06 in our DFT code. HSE06 relaxed it at that spin, aiming at forces under 0.05 eV/Å. Each method was then made self-consistent at that one structure and spin, from HSE06's orbitals. To show the one k-point's error, which is probably smaller in the hybrids, PBEsol was also run on a 2×2×2 Monkhorst–Pack mesh. The contact term includes VASP's perturbative term for the core's polarisation at C and O, which VASP finds with a GGA's potential in every method. It leaves out the frozen core's polarisation at P and Si. The calculation is scalar-relativistic, with no spin–orbit coupling, and so has no g shift and no orbital term. It has no vibrations either. Nuclear spins, moments and abundances are from EasySpin's table, after Stone (IAEA INDC(NDS)-0658 and 0650).", "lab_check": "For nuclei other than transition-metal guests' own, the method passed its check against 73 measured couplings of 45 centres: HSE06's median error in a coupling's size was 7%, with 65 within 30%. DD-PBE0's was 7%, r²SCAN's 10% and PBEsol's 19%. HSE06's median error in 16 measured quadrupole couplings' sizes was 8%, and 58 of 71 centres had the point group of their source's model. Signs weren't checked, and many of the measured values were read from abstracts or from others' tables. Another 8 measured centres have no finished calculation.", "known_error": "In tests in HSE06 on a few centres, the largest coupling of the atom with the most spin changed by up to 7% in a cell twice as large (5 centres, in SiC, AlN, Si₃N₄ and HfO₂), by up to 3% with a higher cutoff and finer grids (9 centres), and by under 1% when relaxed further (10). In the first two of those tests, weaker couplings changed by up to 11% and 6%. All of those were at the Γ point. For five more centres in smaller cells of InGaZnO₄, In₂O₃ and ZnO, three of them at a mean-value point, the higher cutoff and finer grids changed none by over 4%. In narrower gaps the spin reaches further, and the errors are larger: for Se⁺ in Si, in PBEsol, 512 sites on a mesh changed the nearest Si's coupling by about 20%, and a weaker one by over a factor of two. Each PAW file was tested on a few small radicals or free ions, against all-electron X2C in PySCF in the same functional, with the coupling's operator by our own code. Each isotope below has VASP's error in a for the worst test with s-like spin, and for the worst with pure p or d spin, whose a comes from polarisation alone, where there was such a test. Those errors are percentages of the all-electron HSE06 value, and a positive one lies on the side away from zero. With p or d spin, much of r²SCAN's and PBEsol's difference from HSE06 in a is this error in the core's treatment, so b and the atoms' spins compare the functionals more fairly. The field gradients weren't tested in that way. Quadrupole couplings of B, Zn, Ga, Ge and In may be somewhat off. Searching 61 defects again, with three times the random moves, found a lower state at 7 of their 183 stable charges (4%).", "definitions": "Couplings are for H = S·A·I, with the state's whole spin S, and include the sign of the isotope's magnetic moment. The isotropic part a is the contact term. The axial part b is half of the dipolar principal value of largest size, so an axial tensor has a + 2b along its axis and a − b across it. At g = 2, 28.0 MHz splits a line by 1 mT. Vzz is the electric field gradient's principal value of largest size, and η is |Vxx − Vyy|/|Vzz|. In the methods other than HSE06, b and Vzz are from the principal values whose axes lie nearest to HSE06's. An atom's spin is the net spin, in electrons, of all the space that is nearer to it than to any other atom, so a vacancy's is shared among its neighbours. The parts by angular momentum are those within its PAW sphere, which misses much of a diffuse orbital and can take in some of a neighbour's. Places are in Å from the defect's middle. They and the axes are in the Cartesian frame of the primitive cell below. A small v is a vacancy.", "structure_in_HSE06": {"in_words": "One P lies 0.30 Å from a 4-fold site of Si, with 3 C at 1.78 to 1.79 Å. One O lies 0.44 Å from a 4-fold site of C, with 3 Si at 1.84 Å. Those two atoms are 2.62 Å apart.", "atoms_as_element_x_y_z_spin": ["P 1.07 -0.61 0.44 0.50", "O -1.07 0.61 -0.44 0.09", "C 0.87 -2.24 -0.25 0.06", "C 2.38 0.37 -0.25 0.06", "C 0.88 -0.51 2.22 0.06", "Si -0.78 0.45 -2.25 0.00", "Si -0.77 2.26 0.32 0.01", "Si -2.35 -0.46 0.32 0.01"]}, "spin_on_all_atoms_by_element": {"HSE06": {"C": 0.26, "O": 0.09, "P": 0.5, "Si": 0.15}, "DD-PBE0": {"C": 0.27, "O": 0.09, "P": 0.48, "Si": 0.16}, "r²SCAN": {"C": 0.26, "O": 0.09, "P": 0.5, "Si": 0.16}, "PBEsol": {"C": 0.31, "O": 0.08, "P": 0.42, "Si": 0.19}, "PBEsol on the mesh": {"C": 0.3, "O": 0.09, "P": 0.43, "Si": 0.17}}, "isotopes": {"³¹P": {"I": "1/2", "γ/2π_MHz/T": 17.251, "natural_abundance_percent": 100.0, "tests_on_radicals": {"with s-like spin": {"all_electron_a_in_HSE06_MHz": 1159, "VASP's_error_percent": {"HSE06": 2, "r²SCAN": -4, "PBEsol": 3}}, "with pure p spin": {"all_electron_a_in_HSE06_MHz": 131, "VASP's_error_percent": {"HSE06": 14, "r²SCAN": -21, "PBEsol": 31}}, "VASP's_error_in_b_in_HSE06_percent": -1}}, "¹⁷O": {"I": "5/2", "γ/2π_MHz/T": -5.774, "Q_barn": -0.0256, "natural_abundance_percent": 0.038, "tests_on_radicals": {"with s-like spin": {"all_electron_a_in_HSE06_MHz": -275, "VASP's_error_percent": {"HSE06": 3, "r²SCAN": 15, "PBEsol": 6}}, "with pure p spin": {"all_electron_a_in_HSE06_MHz": -58.8, "VASP's_error_percent": {"HSE06": 5, "r²SCAN": 69, "PBEsol": 19}}, "VASP's_error_in_b_in_HSE06_percent": 2}}, "²⁹Si": {"I": "1/2", "γ/2π_MHz/T": -8.465, "natural_abundance_percent": 4.6832, "tests_on_radicals": {"with s-like spin": {"all_electron_a_in_HSE06_MHz": -416, "VASP's_error_percent": {"HSE06": 1, "r²SCAN": -5, "PBEsol": 2}}, "with pure p spin": {"all_electron_a_in_HSE06_MHz": -145, "VASP's_error_percent": {"HSE06": 3, "r²SCAN": -15, "PBEsol": 8}}, "VASP's_error_in_b_in_HSE06_percent": -1}}, "¹³C": {"I": "1/2", "γ/2π_MHz/T": 10.708, "natural_abundance_percent": 1.07, "tests_on_radicals": {"with s-like spin": {"all_electron_a_in_HSE06_MHz": 288, "VASP's_error_percent": {"HSE06": 1, "r²SCAN": 9, "PBEsol": 5}}, "with pure p spin": {"all_electron_a_in_HSE06_MHz": 83.2, "VASP's_error_percent": {"HSE06": 5, "r²SCAN": 40, "PBEsol": 19}}, "VASP's_error_in_b_in_HSE06_percent": 3}}}, "about_the_shells": "No symmetry was imposed on the runs. The approximate point group has those of the crystal's operations that keep the nearby atoms within 0.07 Å (0.2 Å in a flexible network, if its bonds match), and the main spins and their couplings within 15%, in HSE06 or on a mesh if one was run. Spins and tensors are averaged over it, since the supercell and its k-point often have less symmetry than the defect. Where they split like nuclei by more than that, the group found is too low. A shell is the nuclei of one element that lie about as far from the defect's middle and whose principal values match within about 5% of the largest, by symmetry or by chance. Its values are their mean, and its place, neighbours and axis are those of one of them. Only the defect's own atoms, those with the most spin and the most strongly coupled are given, and none that lies nearly as close to the defect's image in the next cell. The values are for one frozen structure, whose spin can be gathered on fewer atoms than ESR finds. A real centre that hops or tunnels between like distortions shows their average, and one on another of the host's sites may differ.", "approximate_point_group": "Cs", "shells": [{"nucleus": "³¹P", "count": 1, "role": "the defect's own and the one with the most spin in HSE06", "place_Å": "1.07 -0.61 0.44", "neighbours": "3 C at 1.78 to 1.79 Å", "spin_on_each_atom": {"HSE06": 0.503, "DD-PBE0": 0.483, "r²SCAN": 0.499, "PBEsol": 0.423, "PBEsol on the mesh": 0.434}, "spin_in_its_sphere_in_HSE06": {"s": 0.045, "p": 0.316, "d": 0.002}, "isotropic_a_MHz": {"HSE06": 871, "DD-PBE0": 805, "r²SCAN": 961, "PBEsol": 693, "PBEsol on the mesh": 690}, "axial_b_MHz": {"HSE06": 220, "DD-PBE0": 211, "r²SCAN": 216, "PBEsol": 185, "PBEsol on the mesh": 191}, "principal_values_in_HSE06_MHz": [1310, 651, 651], "axis_of_b_in_HSE06": "0.81 -0.47 0.34"}, {"nucleus": "¹⁷O", "count": 1, "role": "the defect's own", "place_Å": "-1.07 0.61 -0.44", "from_the_nearest_atom_with_the_most_spin_Å": 2.62, "neighbours": "3 Si at 1.84 Å", "spin_on_each_atom": {"HSE06": 0.086, "DD-PBE0": 0.085, "r²SCAN": 0.086, "PBEsol": 0.083, "PBEsol on the mesh": 0.087}, "spin_in_its_sphere_in_HSE06": {"s": 0.01, "p": 0.046}, "isotropic_a_MHz": {"HSE06": -92.9, "DD-PBE0": -92.7, "r²SCAN": -97.3, "PBEsol": -95.7, "PBEsol on the mesh": -84.4}, "core's_part_of_a_in_HSE06_MHz": 6.78, "axial_b_MHz": {"HSE06": -9.86, "DD-PBE0": -9.69, "r²SCAN": -10.1, "PBEsol": -8.98, "PBEsol on the mesh": -10.3}, "principal_values_in_HSE06_MHz": [-113, -83.1, -83.1], "axis_of_b_in_HSE06": "0.79 -0.46 0.41", "quadrupole_coupling_eQVzz/h_MHz": {"HSE06": 6.22, "DD-PBE0": 6.09, "r²SCAN": 6.13, "PBEsol": 5.72, "PBEsol on the mesh": 5.7}, "η_in_HSE06": 0.06}, {"nucleus": "²⁹Si", "count": 2, "place_Å": "2.42 -3.18 0.36", "from_the_nearest_atom_with_the_most_spin_Å": 2.9, "neighbours": "4 C at 1.86 to 1.91 Å", "spin_on_each_atom": {"HSE06": 0.028, "DD-PBE0": 0.028, "r²SCAN": 0.028, "PBEsol": 0.029, "PBEsol on the mesh": 0.029}, "spin_in_its_sphere_in_HSE06": {"s": 0.004, "p": 0.01, "d": 0.005}, "isotropic_a_MHz": {"HSE06": -39.1, "DD-PBE0": -38.4, "r²SCAN": -41.4, "PBEsol": -36.6, "PBEsol on the mesh": -37.0}, "axial_b_MHz": {"HSE06": -4.19, "DD-PBE0": -4.15, "r²SCAN": -4.2, "PBEsol": -3.88, "PBEsol on the mesh": -3.96}, "principal_values_in_HSE06_MHz": [-47.5, -35.3, -34.5], "axis_of_b_in_HSE06": "0.85 -0.34 0.40"}, {"nucleus": "²⁹Si", "count": 1, "place_Å": "2.43 -1.40 2.89", "from_the_nearest_atom_with_the_most_spin_Å": 2.91, "neighbours": "4 C at 1.87 to 1.91 Å", "spin_on_each_atom": {"HSE06": 0.027, "DD-PBE0": 0.027, "r²SCAN": 0.026, "PBEsol": 0.028, "PBEsol on the mesh": 0.029}, "spin_in_its_sphere_in_HSE06": {"s": 0.004, "p": 0.01, "d": 0.006}, "isotropic_a_MHz": {"HSE06": -33.5, "DD-PBE0": -32.5, "r²SCAN": -35.3, "PBEsol": -30.0, "PBEsol on the mesh": -31.8}, "axial_b_MHz": {"HSE06": -4.05, "DD-PBE0": -3.99, "r²SCAN": -4.05, "PBEsol": -3.68, "PBEsol on the mesh": -3.84}, "principal_values_in_HSE06_MHz": [-41.6, -29.9, -29.1], "axis_of_b_in_HSE06": "0.85 -0.49 0.21"}, {"nucleus": "¹³C", "count": 3, "place_Å": "0.87 -2.24 -0.25", "from_the_nearest_atom_with_the_most_spin_Å": 1.78, "neighbours": "1 P at 1.78 Å and 3 Si at 1.91 to 1.93 Å", "spin_on_each_atom": {"HSE06": 0.06, "DD-PBE0": 0.061, "r²SCAN": 0.058, "PBEsol": 0.064, "PBEsol on the mesh": 0.064}, "spin_in_its_sphere_in_HSE06": {"s": 0.002, "p": 0.026}, "isotropic_a_MHz": {"HSE06": 6.94, "DD-PBE0": 6.02, "r²SCAN": 12.4, "PBEsol": 4.52, "PBEsol on the mesh": 4.19}, "core's_part_of_a_in_HSE06_MHz": -5.79, "axial_b_MHz": {"HSE06": 6.64, "DD-PBE0": 6.68, "r²SCAN": 6.82, "PBEsol": 6.53, "PBEsol on the mesh": 6.58}, "principal_values_in_HSE06_MHz": [20.2, 0.38, 0.2], "axis_of_b_in_HSE06": "-0.70 0.71 -0.12"}, {"nucleus": "¹³C", "count": 1, "place_Å": "2.37 -1.37 4.77", "from_the_nearest_atom_with_the_most_spin_Å": 4.58, "neighbours": "4 Si at 1.88 to 1.89 Å", "spin_on_each_atom": {"HSE06": 0.02, "DD-PBE0": 0.02, "r²SCAN": 0.021, "PBEsol": 0.022, "PBEsol on the mesh": 0.023}, "spin_in_its_sphere_in_HSE06": {"s": 0.002, "p": 0.011}, "isotropic_a_MHz": {"HSE06": 12.0, "DD-PBE0": 11.9, "r²SCAN": 13.6, "PBEsol": 12.0, "PBEsol on the mesh": 12.0}, "core's_part_of_a_in_HSE06_MHz": -1.96, "axial_b_MHz": {"HSE06": 2.06, "DD-PBE0": 2.13, "r²SCAN": 2.21, "PBEsol": 2.26, "PBEsol on the mesh": 2.3}, "principal_values_in_HSE06_MHz": [16.1, 10.0, 9.88], "axis_of_b_in_HSE06": "0.32 -0.19 0.93"}, {"nucleus": "¹³C", "count": 2, "place_Å": "5.46 0.41 -0.29", "from_the_nearest_atom_with_the_most_spin_Å": 4.57, "neighbours": "4 Si at 1.87 to 1.90 Å", "spin_on_each_atom": {"HSE06": 0.017, "DD-PBE0": 0.017, "r²SCAN": 0.018, "PBEsol": 0.019, "PBEsol on the mesh": 0.02}, "spin_in_its_sphere_in_HSE06": {"s": 0.002, "p": 0.009}, "isotropic_a_MHz": {"HSE06": 12.7, "DD-PBE0": 12.9, "r²SCAN": 14.1, "PBEsol": 13.6, "PBEsol on the mesh": 10.9}, "core's_part_of_a_in_HSE06_MHz": -1.47, "axial_b_MHz": {"HSE06": 1.7, "DD-PBE0": 1.75, "r²SCAN": 1.79, "PBEsol": 1.84, "PBEsol on the mesh": 2.08}, "principal_values_in_HSE06_MHz": [16.1, 11.1, 11.0], "axis_of_b_in_HSE06": "0.96 0.17 -0.23"}, {"nucleus": "²⁹Si", "count": 2, "place_Å": "-0.72 -3.14 0.35", "from_the_nearest_atom_with_the_most_spin_Å": 3.09, "neighbours": "4 C at 1.87 to 1.92 Å", "spin_on_each_atom": {"HSE06": 0.007, "DD-PBE0": 0.007, "r²SCAN": 0.007, "PBEsol": 0.008, "PBEsol on the mesh": 0.008}, "spin_in_its_sphere_in_HSE06": {"s": 0.001, "p": 0.002, "d": 0.001}, "isotropic_a_MHz": {"HSE06": -11.7, "DD-PBE0": -12.3, "r²SCAN": -12.8, "PBEsol": -14.0, "PBEsol on the mesh": -13.6}, "axial_b_MHz": {"HSE06": -1.05, "DD-PBE0": -1.06, "r²SCAN": -1.09, "PBEsol": -1.04, "PBEsol on the mesh": -1.08}, "principal_values_in_HSE06_MHz": [-13.9, -11.0, -10.4], "axis_of_b_in_HSE06": "0.40 0.72 -0.56"}], "agreement_between_methods": {"about": "Each is against HSE06. The overlap is 1 − Σ|s − s′|/Σ(|s| + |s′|) over all atoms, and is 1 where their spins are the same. The counts and the mean are over the shells above that have a principal value of 5 MHz or more in HSE06, and the mean is of the changes' sizes, in the principal value whose axis lies nearest to that of HSE06's largest.", "DD-PBE0": {"overlap_of_the_atoms'_spins": 0.98, "shells_with_the_same_sign_of_a": "8 of 8", "same_strongest_shell": true, "mean_change_in_the_largest_principal_value_percent": 3}, "r²SCAN": {"overlap_of_the_atoms'_spins": 0.99, "shells_with_the_same_sign_of_a": "8 of 8", "same_strongest_shell": true, "mean_change_in_the_largest_principal_value_percent": 10}, "PBEsol": {"overlap_of_the_atoms'_spins": 0.92, "shells_with_the_same_sign_of_a": "8 of 8", "same_strongest_shell": true, "mean_change_in_the_largest_principal_value_percent": 9}}, "host_crystal": {"space_group": "P6_3mc", "primitive_cell_Å": ["3.0779 0.0000 0.0000", "-1.5390 2.6655 0.0000", "0.0000 0.0000 10.0772"], "supercell_matrix": [[0, 4, 0], [2, -1, -1], [-5, -2, 0]], "nearest_image_Å": 12.3}, "run_times": ["a rough start in PBEsol or PBEsol+U, an HSE06 relaxation, and the couplings in HSE06 and then in the three other methods, and in PBEsol on a mesh, in VASP (160 atoms): 3,484 s on 16 vCPUs (AMD EPYC)."]}